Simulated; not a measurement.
{"material": "amorphous Ta₄₃Hf₃₆Si₂₁ oxide", "family": "amorphous high-κ oxides", "design": {"base": "Ta", "second": "Hf", "second_percent": 36, "third": "Si", "third_percent": 21, "fourth": null, "fourth_percent": 0, "nitrogen": 0}, "nominal_atomic_percent": {"Hf": 11.2, "O": 68.9, "Si": 6.53, "Ta": 13.37}, "method": "One cell of this glass, which learned potentials quenched from the melt and DFT then relaxed. One cell's values scatter about the glass's. Springs kept the hot anions from pairing. So fast a quench leaves more disorder than a real glass has, and the composition may really crystallise or unmix. VASP then calculated the cells in r²SCAN+rVV10 at one k-point, without spin. A cell counts as relaxed if no force is over 0.15 eV/Å. A learned potential proposes how the ions follow a strain or a field, and directions in which it slides are pinned. That can leave one cell's modulus a fifth too high. The moduli are Voigt's averages, an upper bound. Neighbours are counted within 1.32 times the cation's usual distance to its three nearest anions, and their means are over the cations. The mean bond length averages each kind of bond's median. The formation energy is from the elements' crystals and molecules, whose runs had their own cutoff and k-meshes, with no correction. The electrons' responses are plain r²SCAN's. The spectrum is of independent electrons on a finer mesh, with the empty bands raised by HSE06's shift. Tauc's line is fitted where α is 30,000 to 200,000 per cm, and no gap is given where it ends well below the cells' lowest transitions. The index is at 633 nm, from ε∞ in a finite field, with that spectrum's dispersion.", "check_against_measurements": {"summary": "Against measurements on dense films and bulk glasses of oxides and oxynitrides, this method's mean error, and its root-mean-square error in a change, were: density 1% low and 5% (45 cases); Young's modulus 18% low and 21% (29 cases); index 1% high and 3% (34 cases); dielectric constant κ 3% low and 37% (76 cases); Tauc gap 13% low and 23% (31 cases, and 1 with no value). Over amorphous materials of all sorts, they were 1% high and 2% for 50 bond lengths, and 1% high and 13% for 53 coordination numbers. No formation energy or thermal conductivity was compared.", "properties": {"density": {"bar": "met", "least_change_taken_as_resolved": "12%"}, "Young's modulus": {"bar": "missed, with an error in a change of 21% (23% among films), against a bar of 11% and 64% for predicting no change", "least_change_taken_as_resolved": "26%"}, "refractive index": {"bar": "missed, with an error in a change of 4.1% among films, against a bar of 3.5% and 19% for predicting no change", "least_change_taken_as_resolved": "7%"}, "dielectric constant κ": {"bar": "missed, with an error in a change of 37% (45% among films), against a bar of 15% and 90% for predicting no change", "least_change_taken_as_resolved": "57%"}, "Tauc gap": {"bar": "missed, with an error in a change of 23%, against a bar of 9% and 39% for predicting no change", "least_change_taken_as_resolved": "26%"}, "mean bond length": {"bar": "missed, with an error in a change of 2.7% among films, against a bar of 2% and 22% for predicting no change", "least_change_taken_as_resolved": "4%"}, "mean coordination number": {"bar": "missed, with an error in a change of 13% (15% among films), against a bar of 10% and 69% for predicting no change", "least_change_taken_as_resolved": "17%"}}}, "atoms_in_the_cell": {"Hf": 11, "O": 66, "Si": 7, "Ta": 12}, "density_g_per_cm3": 6.735, "youngs_modulus_gpa": 95.724, "mean_coordination": 5.333, "mean_bond_length_angstrom": 1.959, "formation_energy_ev_per_atom": -3.221, "static_dielectric_constant": 11.674, "refractive_index": 1.919, "tauc_gap_ev": 4.909, "bulk_modulus_gpa": 76.499, "shear_modulus_gpa": 37.061, "electronic_dielectric_constant": 3.568, "hse06_gap_between_levels_at_gamma_ev": 4.831, "failures": [], "structure_from_the_learned_potential": {"cubic_cell_side_angstrom": 11.022, "positions_angstrom": {"Hf": [[10.575, 3.687, 4.619], [9.73, 8.669, 2.63], [0.681, 8.616, 0.003], [3.025, 2.897, 9.508], [4.547, 6.814, 4.422], [6.161, 1.361, 3.525], [7.748, 8.969, 0.071], [0.429, 6.735, 7.16], [8.866, 5.126, 7.113], [4.101, 10.751, 7.683], [8.923, 2.956, 1.658]], "O": [[7.514, 1.647, 7.763], [7.424, 4.446, 1.567], [1.022, 2.373, 5.177], [7.006, 10.477, 4.315], [1.9, 4.914, 9.96], [7.437, 8.61, 6.184], [4.324, 5.887, 0.718], [5.27, 2.678, 2.087], [8.346, 2.524, 10.762], [7.338, 5.998, 8.457], [9.509, 8.117, 4.506], [10.393, 0.881, 0.739], [3.325, 1.191, 6.489], [0.663, 4.911, 3.593], [5.078, 10.818, 2.862], [3.871, 1.087, 9.25], [1.876, 2.068, 0.202], [2.894, 7.829, 4.822], [8.876, 4.202, 3.528], [9.703, 8.704, 0.349], [5.649, 5.308, 2.918], [0.245, 6.638, 0.447], [2.27, 6.483, 2.237], [1.322, 2.168, 8.748], [6.246, 1.109, 10.397], [0.734, 8.328, 6.118], [2.569, 3.828, 2.244], [10.395, 5.212, 8.537], [5.171, 6.082, 6.231], [8.825, 6.757, 2.287], [4.231, 3.948, 8.221], [2.31, 6.093, 7.516], [9.919, 1.073, 9.156], [4.534, 6.589, 8.957], [6.932, 4.059, 7.136], [4.403, 7.962, 2.374], [6.952, 7.24, 10.747], [9.383, 7.202, 7.064], [2.942, 9.347, 7.029], [2.742, 7.814, 0.043], [5.848, 9.585, 0.761], [0.565, 9.47, 1.863], [1.832, 1.049, 2.787], [8.885, 5.528, 10.568], [6.667, 2.191, 5.248], [1.907, 10.392, 4.868], [5.17, 8.916, 4.781], [3.868, 1.876, 3.816], [9.027, 3.21, 6.195], [1.098, 10.373, 10.053], [7.714, 1.595, 2.404], [8.057, 6.05, 5.299], [5.811, 10.593, 6.759], [10.665, 5.197, 6.027], [10.612, 3.732, 0.558], [6.628, 7.403, 3.619], [6.258, 4.706, 10.333], [4.1, 3.263, 0.177], [1.023, 7.585, 9.09], [7.844, 9.284, 2.113], [3.294, 5.257, 4.285], [9.893, 10.536, 3.439], [10.384, 2.206, 3.034], [7.94, 10.319, 9.71], [3.644, 0.435, 0.901], [4.63, 9.676, 9.327]], "Si": [[7.5, 2.653, 6.501], [8.585, 7.605, 5.686], [3.461, 7.102, 1.35], [6.378, 9.675, 5.589], [7.399, 5.856, 10.099], [2.15, 8.96, 5.663], [2.176, 5.131, 3.154]], "Ta": [[5.478, 4.394, 1.126], [7.644, 5.72, 3.193], [5.978, 9.212, 2.825], [4.901, 10.913, 10.681], [2.653, 6.506, 9.284], [10.758, 5.182, 10.49], [0.035, 0.498, 2.434], [5.45, 5.303, 7.859], [3.28, 2.147, 1.797], [0.54, 1.113, 10.095], [2.431, 1.21, 4.885], [8.034, 1.189, 9.52]]}}, "structure_relaxed_by_dft": {"cubic_cell_side_angstrom": 10.993, "positions_angstrom": {"Hf": [[10.538, 3.658, 4.614], [9.727, 8.629, 2.625], [0.676, 8.603, 10.968], [3.005, 2.895, 9.469], [4.529, 6.791, 4.402], [6.127, 1.349, 3.509], [7.727, 8.945, 0.078], [0.451, 6.701, 7.152], [8.861, 5.097, 7.105], [4.087, 10.7, 7.664], [8.9, 2.939, 1.658]], "O": [[7.452, 1.646, 7.74], [7.392, 4.438, 1.564], [1.027, 2.382, 5.178], [6.997, 10.442, 4.308], [1.911, 4.894, 9.945], [7.427, 8.577, 6.186], [4.269, 5.869, 0.657], [5.26, 2.674, 2.077], [8.307, 2.553, 10.723], [7.339, 5.996, 8.439], [9.501, 8.09, 4.499], [10.335, 0.891, 0.733], [3.321, 1.178, 6.485], [0.627, 4.905, 3.567], [5.048, 10.778, 2.871], [3.847, 1.071, 9.234], [1.865, 2.062, 0.196], [2.869, 7.817, 4.747], [8.842, 4.174, 3.515], [9.682, 8.678, 0.35], [5.603, 5.322, 2.892], [0.256, 6.625, 0.47], [2.269, 6.481, 2.25], [1.301, 2.196, 8.704], [6.213, 1.112, 10.395], [0.73, 8.295, 6.099], [2.572, 3.841, 2.241], [10.392, 5.196, 8.525], [5.171, 6.084, 6.205], [8.812, 6.731, 2.284], [4.227, 3.949, 8.21], [2.337, 6.083, 7.513], [9.87, 1.126, 9.099], [4.565, 6.615, 8.93], [6.923, 4.064, 7.109], [4.414, 7.932, 2.355], [6.931, 7.204, 10.754], [9.378, 7.167, 7.056], [2.953, 9.293, 6.985], [2.727, 7.827, 0.053], [5.837, 9.568, 0.768], [0.579, 9.466, 1.849], [1.821, 1.078, 2.797], [8.877, 5.494, 10.55], [6.625, 2.197, 5.222], [1.891, 10.372, 4.844], [5.158, 8.876, 4.785], [3.877, 1.879, 3.806], [9.002, 3.183, 6.168], [1.076, 10.361, 9.991], [7.681, 1.578, 2.37], [8.054, 6.02, 5.286], [5.807, 10.565, 6.754], [10.654, 5.163, 6.021], [10.601, 3.687, 0.543], [6.623, 7.387, 3.624], [6.24, 4.686, 10.287], [4.084, 3.245, 0.168], [1.027, 7.559, 9.076], [7.834, 9.241, 2.111], [3.26, 5.236, 4.314], [9.845, 10.502, 3.418], [10.352, 2.194, 3.034], [7.934, 10.3, 9.694], [3.62, 0.424, 0.922], [4.595, 9.616, 9.308]], "Si": [[7.466, 2.649, 6.476], [8.578, 7.578, 5.681], [3.449, 7.088, 1.343], [6.369, 9.638, 5.586], [7.394, 5.835, 10.081], [2.137, 8.932, 5.624], [2.152, 5.128, 3.165]], "Ta": [[5.451, 4.386, 1.108], [7.622, 5.698, 3.186], [5.975, 9.178, 2.818], [4.861, 10.877, 10.65], [2.692, 6.498, 9.288], [10.762, 5.161, 10.47], [0.036, 0.48, 2.418], [5.453, 5.303, 7.837], [3.265, 2.152, 1.792], [0.51, 1.135, 10.052], [2.431, 1.215, 4.875], [7.987, 1.205, 9.497]]}}, "run_times": ["melt and quench on the learned potential PET-MAD-S 1.6 (with VASP's single points, to correct its pressure), 6 runs (96 to 103 atoms): 8,028 to 10,809 s each on 4 vCPUs (AMD EPYC).", "r²SCAN+rVV10 relaxation in VASP, 6 runs (96 to 103 atoms): 424 to 1,534 s each on 16 vCPUs (AMD EPYC, Intel Xeon).", "r²SCAN response to a field in VASP, 4 runs (96 to 103 atoms): 1,162 to 3,221 s each on 16 vCPUs (AMD EPYC, Intel Xeon).", "r²SCAN+rVV10 force constants in VASP, 4 runs (96 to 103 atoms): 691 to 1,196 s each on 16 vCPUs (AMD EPYC, Intel Xeon).", "r²SCAN+rVV10 elastic constants in VASP, 6 runs (96 to 103 atoms): 841 to 1,343 s each on 16 vCPUs (AMD EPYC, Intel Xeon).", "HSE06 levels in VASP, 4 runs (96 to 103 atoms): 211 to 496 s each on 16 vCPUs (AMD EPYC, Intel Xeon).", "r²SCAN optical spectrum in VASP, 4 runs (96 to 103 atoms): 709 to 957 s each on 16 vCPUs (AMD EPYC, Intel Xeon).", "r²SCAN response to a field in VASP (again, by damped steps, as the Born charges had missed their sum rule), 2 runs (96 to 103 atoms): 1,661 to 2,785 s each on 16 vCPUs (Intel Xeon)."]}